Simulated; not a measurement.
{"formula": "Na4Al3Si3O12Cl", "space_group": "P-43n", "property": "large polarons", "method": {"name": "r²SCAN, by Fröhlich's model and Feynman's solution of it, from the band masses, the Born charges and the vibrations at Γ", "program": "dft", "known_error": "In our tests on six simple semiconductors and halides, the electrons' coupling lay within 20% of the value that follows from measurements in five (listed by Devreese, arXiv:cond-mat/0004497) and was half of it in CuCl (whose measured phonon we took from memory), and holes, edges of d or f bands and compounds of Pb, Bi or Po weren't tested."}, "notes": ["Masses are in electron masses, at the polar phonons' energy from each band edge, and α is the Fröhlich coupling. The model leaves out short-range forces, which can trap a carrier whatever its α.", "The remaining notes are on the crystal's structure and ground state.", "The gap in r²SCAN is typically 20 to 30% too narrow, by our tests."], "caution": "The crystal's structure or ground state is in some doubt; see the notes after the results.", "structure": {"cell": {"a": 8.867}, "sites": [["Na", "8e", 0.1771, 0.1771, 0.1771], ["Al", "6c", 0.25, 0.5, 0], ["Si", "6d", 0.25, 0, 0.5], ["O", "24i", 0.0641, 0.3612, 0.649], ["Cl", "2a", 0, 0, 0]], "relaxed_in": "r²SCAN", "starting_structure": "a measured one from the Crystallography Open Database"}, "values": {"electron_frohlich_coupling": 2.92, "electron_polaron_binding_meV": 172, "electron_polaron_mass_m_e": 0.94, "hole_frohlich_coupling": 10.7, "hole_polaron_binding_meV": null, "hole_polaron_mass_m_e": null, "mean_longitudinal_polar_phonon_meV": 57}, "ground_state": {"method": "r²SCAN", "program": "dft", "energy_above_hull_meV_per_atom": 0, "magnetic_order": "none"}, "notes_on_the_results": {"notes": ["ε∞ is 2.21 and ε₀ is 4.80, and 1/ε∞ − 1/ε₀, as a mean over directions, is 0.245. The longitudinal polar modes that screen most lie between 14 and 133 meV. One mean stands for them only roughly.", "Electrons, at Γ: the conductivity mass is 0.51, and α uses ⟨√m⟩² = 0.50. Summed over the polar modes, α is 2.92, and with a mean phonon of 57 meV the length √(ħ/2mω) is 11.6 Å. The polaron is bound by 172 meV, and its mass is 0.94.", "Holes, at Γ: the conductivity mass is 10, and α uses ⟨√m⟩² = 6.8, over 3 bands. Summed over the polar modes, α is 10.71, and with a mean phonon of 57 meV the length √(ħ/2mω) is 3.1 Å. The polaron is bound by 851 meV, and its mass is 1700. The bands' mixing, which is left out, would make the polaron heavier. The polaron's binding and mass count as no value, since so strongly coupled a carrier may well trap itself and hop, which a large polaron's model doesn't describe. Many carriers would lie further from the edge than the band was followed, so the conductivity mass and the polaron's mass are rough.", "Each band within 0.12 eV of an edge is calculated out to 0.4 Å⁻¹ from it, and interpolated smoothly between the calculated directions. The conductivity mass is from the carriers' mean squared speed in those bands, by Boltzmann's weights. Their kT is set to two fifths of the phonons' energy, so that a parabolic band's current would be carried at that energy.", "For the coupling and the range of masses, a band is taken as a parabola in each direction, which understates α and the polaron's mass where it flattens further out. Where it doesn't reach the phonons' energy, the parabola is fitted where it comes nearest to that, and is rough. In the coupling, a split-off band counts by its Boltzmann factor at 300 K, or is left out if it's over 0.04 eV away and flat in some direction. A polaron's mass is the conductivity mass times the factor that Feynman's whole solution gives for the ellipsoid that best fits its band.", "The remaining notes are on the crystal's structure and ground state.", "Learned potentials relaxed some other structures of this formula and put them higher, and DFT didn't calculate them, so one may still be lower."]}, "run_times": {"this_property": ["r²SCAN DFPT Γ-point phonons, permittivity and Born charges with their ground state (46 atoms, 3×3×3 k-mesh, further k-points of its own for the field's response): 93 s on 16 vCPUs (AMD EPYC).", "r²SCAN single point with band energies (46 atoms, 3×3×3 k-mesh, bands at 49 k-points): 36 s on 16 vCPUs (AMD EPYC).", "Together these used 34 vCPU-minutes."]}}